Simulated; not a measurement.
{"formula": "La2WO6", "space_group": "P2_12_12_1", "property": "point defect", "of": {"defect": "Ho on La's site", "site": ["La", "4a", 0.0676, 0.0844, 0.9154]}, "method": {"name": "HSE06 supercell at one k-point, with the atoms held where r²SCAN left them after a search in PBEsol, and corrected for its size, with the 4f electrons of Ho held in the core, as many as Ho³⁺ has", "program": "VASP 6.6.1, with our DFT code for the band gap and the permittivities, and pydefect 0.10.1 for the correction", "known_error": "This sort of defect wasn't checked systematically, but donors' levels deeper than 0.1 eV were 0.3 eV from measured ones on average, and anion vacancies' 0.5 eV; any level at which the 4f shell of Ho gains or loses an electron is missing, and so is any charge that needs one."}, "notes": ["An electron that might trap itself beside it wasn't sought. This Ho has no valence electron left to give once the defect's charge is 0, so at +2 the further holes are on the host's atoms. Only the nearest neighbours are listed, so longer bonds may be left out.", "In such a compound of W, HSE06's gap may be too wide as well as too narrow, and the levels' depths err with it.", "The remaining notes are on the crystal's structure and ground state.", "In a wide-gap oxide of Ti, V, Nb, Ta, Mo or W, the gap in r²SCAN is typically 0 to 15% below the measured edge of absorption, by our tests."], "caution": "Some of these results are doubtful; see the notes after them.", "values": {"host_band_gap_eV": 4.75, "stable_charges": null, "transition_levels": [{"charges": "+2/+1", "above_valence_band_eV": null, "below_conduction_band_eV": null}, {"charges": "+1/0", "above_valence_band_eV": null, "below_conduction_band_eV": null}]}, "structure": {"cell": {"a": 7.517, "b": 10.39, "c": 12.809}, "sites": [["La", "4a", 0.02, 0.2229, 0.4131], ["La", "4a", 0.0676, 0.0844, 0.9154], ["La", "4a", 0.2367, 0.0476, 0.1739], ["La", "4a", 0.2387, 0.5544, 0.3657], ["W", "4a", 0.0353, 0.3778, 0.1308], ["W", "4a", 0.051, 0.7287, 0.819], ["O", "4a", 0.0011, 0.2928, 0.8162], ["O", "4a", 0.0227, 0.5576, 0.7701], ["O", "4a", 0.0256, 0.2033, 0.081], ["O", "4a", 0.0286, 0.9433, 0.0704], ["O", "4a", 0.0496, 0.5451, 0.2069], ["O", "4a", 0.0986, 0.9474, 0.4814], ["O", "4a", 0.1514, 0.2485, 0.6107], ["O", "4a", 0.1746, 0.6571, 0.9351], ["O", "4a", 0.1747, 0.3042, 0.2485], ["O", "4a", 0.1768, 0.8821, 0.8505], ["O", "4a", 0.1788, 0.8518, 0.2943], ["O", "4a", 0.2509, 0.5897, 0.5556]], "relaxed_in": "r²SCAN", "starting_structure": "a calculated one from the Materials Project"}, "ground_state": {"method": "r²SCAN", "program": "our DFT code", "energy_above_hull_meV_per_atom": 7, "magnetic_order": "none"}, "notes_on_the_results": {"notes": ["Charges from +2 to −2 were calculated, in a supercell of 144 atoms whose images lie 12.8 Å apart. There, at one mean-value k-point, away from Γ, VASP relaxed 18 defect structures with PBEsol, and then, with r²SCAN, the best at each charge that the defect held. A relaxation stops, often at its first step in the second functional, once it is predicted to gain under 4 meV more in the first or 8 meV in the second, and that gain is counted. One that runs out of steps may have up to 50 meV left. The size correction (after Kumagai and Oba) uses a static permittivity of 28 to 48 by axis. Of three sites it is on the one that is lowest at a charge of 0, by 0.10 and 0.50 eV in PBEsol. Its other charges were started only there, and on another site its levels may differ. Of the four sites that La has, only three were calculated.", "VASP then ran HSE06 on three of the defect's structures and on the perfect cell, with the atoms held. Those are the states that were stable in r²SCAN or might become so, and the hybrid hasn't tested any other charge. The valence-band top is the perfect cell's highest level, moved by r²SCAN's step from its k-point to the true top, and the gap of 4.7 eV is HSE06's by our DFT code. These values leave out spin–orbit coupling, which narrows the ground state's gap by 0.09 eV.", "The study in r²SCAN has these doubts. At a charge of +1, but for the move of the valence-band top to HSE06's, holes are bound hardly more deeply than in the perfect crystal, if at all, and may lie on the host. So that charge isn't counted. Whether a charge more positive than 0 is stable isn't known, since that turns on an energy that this method can't give. The hybrid ran only on its structures, so a level beside a charge of +1 isn't settled here either.", "As the Fermi level rises through the gap, the defect's charge seems to go from +2 to +1, then 0. (+2/+1) isn't settled, and came out 0.15 eV above the valence-band top and 4.60 eV below the conduction-band bottom. (+1/0) isn't settled, and came out 1.09 eV above the valence-band top and 3.66 eV below the conduction-band bottom. No negative state was found to be stable in the gap.", "Counting from the valence-band top, the study from r²SCAN's energies, in the same gap, has (+1/0) at 1.07 eV. Not all of that study's levels are settled.", "At a charge of 0, it has 8 O at 2.28 to 2.67 Å, where La had 8 O at 2.40 to 2.67 Å. At a charge of +1, with one unpaired electron and 89% of the atoms' spin on two O, it has 8 O at 2.21 to 2.83 Å, where La had 8 O at 2.40 to 2.67 Å. At a charge of +2, it has 8 O at 2.21 to 2.53 Å, where La had 8 O at 2.40 to 2.67 Å, and 4 O atoms have moved 0.6 to 0.8 Å off their sites, and two O have formed a bond of 1.50 Å.", "At a charge of +2, HSE06 leaves a force of 1.2 eV/Å, net of any in the perfect cell, on an atom, so that state might gain up to some tenths of an eV by relaxing.", "The 4f electrons of Ho are held in the core, so any band edge, level or trapping that they would bring is left out. That near the valence-band top, and at so high a charge, (+2/+1) may not lie in the gap at all, given the error of the correction for the cell's size.", "The remaining notes are on the crystal's structure and ground state.", "The crystal lies 7 meV per atom above another structure of this formula, one from the Materials Project in space group P2_12_12_1 too but with its atoms arranged differently."]}, "run_times": {"this_property": ["Our DFT code, r²SCAN single point (72 atoms, 12 k-points): 78 s on 4 vCPUs (Intel Xeon Platinum 8259CL).", "Our DFT code, HSE06 single point with band energies (72 atoms, 4 k-points, bands at 5 k-points): 13 min on 32 vCPUs (AMD EPYC).", "Our DFT code, r²SCAN single point with band energies (72 atoms, 24 k-points, bands at 4 k-points): 2.6 min on 4 vCPUs (Intel Xeon 6975P-C).", "Our DFT code, r²SCAN DFPT Γ-point phonons, permittivity and Born charges with their ground state (72 atoms, 12 k-points, further k-points of its own for the field's response): 10 min on 16 vCPUs (AMD EPYC).", "pydefect, finite-size charge corrections, 18 runs: 2 to 4 s each on 4 vCPUs, summing to 44 s.", "Its runs, timed or not, include those on the perfect crystal, and the semilocal search for the defect's structures."]}}